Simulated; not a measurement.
{"formula": "RbFeAs2O7", "space_group": "P-1", "property": "relaxed structure and formation energy", "method": {"name": "r²SCAN+U (U = 2.5 eV on Fe)", "program": "dft", "known_error": "On oxides and halides with a U in our tests, it missed measured formation enthalpies by 0.03 eV per atom and volumes by 1% on average. Its competing phases and elements may have used any of our builds. Put on one zero, their energies agreed within 0.13 meV per atom in nine of ten, but about one magnetic run in fifty ended in another state."}, "notes": ["A learned potential took the relaxation's first steps, and DFT finished it. No distortion of lower symmetry was looked for, except any that an order of spins or orbitals brings, so the crystal may be unstable against one.", "The hull is built from a list of measured and predicted phases of these elements, in the same method. Most of those were relaxed by a learned potential and then loosely by DFT, which in a few left the potential's cell as it was.", "The energies of the metals with a U, and of O₂, F₂ and Cl₂, each have a shift that is fitted to measured formation enthalpies.", "A label such as Rb1 counts that element's sites, in the structure's order.", "The formation energy is relative to bcc Rb, Fe's fitted energy, black As (not its usual form) and O₂'s fitted energy.", "Our list of phases has no other structure of this formula, so none was compared.", "Its gap is called direct or indirect in the zone of the magnetic cell, which is twice as large as the crystal's primitive cell and folds its bands.", "In our tests on oxides, the gap in r²SCAN with a U missed measured ones by 0.5 eV on average, and was about as often too wide as too narrow.", "r²SCAN+U can choose the wrong magnetic order, or give one to a crystal that really has none."], "structure": {"cell": {"a": 6.437, "b": 6.524, "c": 8.366, "alpha": 96.18, "beta": 103.36, "gamma": 103.98}, "sites": [["Rb", "1a", 0, 0, 0], ["Rb", "1b", 0, 0, 0.5], ["Fe", "2i", 0.3766, 0.6894, 0.2259], ["As", "2i", 0.1763, 0.4697, 0.8111], ["As", "2i", 0.4876, 0.2456, 0.3343], ["O", "2i", 0.0845, 0.6806, 0.2754], ["O", "2i", 0.2156, 0.647, 0.9809], ["O", "2i", 0.2344, 0.6214, 0.6544], ["O", "2i", 0.3207, 0.3733, 0.226], ["O", "2i", 0.3308, 0.296, 0.8258], ["O", "2i", 0.4323, 1.0024, 0.2229], ["O", "2i", 0.461, 0.2436, 0.5274]], "relaxed_in": "r²SCAN+U (U = 2.5 eV on Fe)", "before_relaxation": {"source": "a guess, made by putting other elements into another crystal's structure, and relaxing or resizing it with learned potentials", "space_group": "P-1", "cell": {"a": 6.474, "b": 6.575, "c": 8.458, "alpha": 96.48, "beta": 103.77, "gamma": 103.35}, "sites": [["Rb", "1a", 0, 0, 0], ["Rb", "1b", 0, 0, 0.5], ["Fe", "2i", 0.3728, 0.6852, 0.2292], ["As", "2i", 0.1808, 0.4727, 0.8126], ["As", "2i", 0.4888, 0.2435, 0.3326], ["O", "2i", 0.0807, 0.6745, 0.2721], ["O", "2i", 0.2247, 0.6458, 0.986], ["O", "2i", 0.2347, 0.6364, 0.6644], ["O", "2i", 0.3236, 0.3723, 0.2229], ["O", "2i", 0.3331, 0.2961, 0.8154], ["O", "2i", 0.4212, 0.9944, 0.2289], ["O", "2i", 0.4714, 0.256, 0.5275]]}}, "values": {"formation_energy_eV_per_atom": -1.675, "energy_above_hull_meV_per_atom": 0, "band_gap_eV": 3.08, "gap_is_direct": true, "least_direct_gap_eV": 3.08, "density_g_per_cm3": 4.1, "volume_Å3_per_atom": 14.85, "magnetic_order": "antiferromagnetic", "kind_of_order_is_decided_in_this_method": true, "net_moment_μB_per_formula_unit": 0.0, "dimensions_of_bonding": 3, "is_polar": false, "nearest_neighbours_Å": {"As–O": 1.66, "Fe–O": 1.99, "Rb–O": 2.89}, "neighbours": {"Rb1": "10 O at 2.92 to 3.31 Å", "Rb2": "8 O at 2.89 to 3.41 Å [4 more O at 3.85 to 3.92 Å]", "Fe": "6 O (1 at 1.99, 3 at 2.01 and 2 at 2.03 Å) [FeO₆ octahedron, angles 86 to 93°]", "As1 and As2": "4 O at 1.66 to 1.78 Å [AsO₄ tetrahedron, angles 103 to 117°]", "O1": "1 As at 1.67 Å, 1 Fe at 2.01 Å (As–O–Fe 134°) and 2 Rb at 2.89 and 3.31 Å", "O2, O4, O6 and O7": "1 As at 1.66 to 1.68 Å, 1 Fe at 1.99 to 2.03 Å (As–O–Fe 128 to 146°) and 1 Rb at 2.92 to 2.97 Å", "O3": "2 As at 1.77 and 1.78 Å (119° apart) and 1 Rb at 3.41 Å", "O5": "1 As at 1.67 Å, 1 Fe at 2.01 Å (As–O–Fe 131°) and 2 Rb at 3.15 and 3.23 Å"}, "shortest_distances_of_other_pairs_Å": {"Rb–As": 3.56, "Rb–Fe": 3.83}, "lowest_mixture_of_other_formulas": [{"formula": "Rb2Fe2O(AsO4)2", "space_group": "Pnma", "share_of_atoms": 0.455, "formation_energy_eV_per_atom": -1.765, "structure_is_from": "the Materials Project"}, {"formula": "RbAs3O8", "space_group": "C2/c", "share_of_atoms": 0.364, "formation_energy_eV_per_atom": -1.534, "structure_is_by_analogy": true}, {"formula": "FeAsO4", "space_group": "P2_1/c", "share_of_atoms": 0.182, "formation_energy_eV_per_atom": -1.54, "structure_is_from": "the Materials Project"}], "energy_above_that_mixture_meV_per_atom": -35}, "notes_on_the_results": {"notes": ["Through its 6 O, Fe shares corners with 6 As. Through its 4 O, each As shares corners with 3 Fe and 1 As (As–O–As 119°). That count leaves out Rb.", "Occupations of the d shells' natural orbitals, out of 1 for each spin, with U = 2.5 eV on Fe: Fe, majority 1.00, 0.99 × 4 and minority 0.23, 0.22, 0.09, 0.08 × 2."]}, "run_times": {"relaxation_and_ground_state": ["The learned potential PET-OMat, first guess at the structure, which DFT may not use (22 atoms): 13 s on 4 vCPUs (AMD EPYC).", "r²SCAN+U single point, 23 runs (spin-polarised): from 8 s (22 atoms, 24 k-points, light settings) to 81 s (44 atoms, 60 k-points) on 16 vCPUs (Intel Xeon), summing to 6.9 min.", "r²SCAN+U single point, 3 runs (22 atoms, 18 k-points, light settings): from 19 s to 46 s (spin-polarised) on 4 vCPUs (Intel Xeon), summing to 1.7 min.", "r²SCAN+U relaxation (22 atoms, 30 k-points, spin-polarised, 7 steps): 33 s on 16 vCPUs (Intel Xeon).", "r²SCAN+U single point with band energies, 2 runs (44 atoms, 60 k-points, spin-polarised): 2.0 min (bands at 77 k-points) and 3.2 min (bands at 75 k-points) on 16 vCPUs (Intel Xeon).", "Together these used 3.5 vCPU-hours."]}}